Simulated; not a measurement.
{"formula": "Co2Ge3S3", "space_group": "R-3", "property": "point defect", "of": {"defect": "O on S's site", "site": ["S", "18f", 0.0538, 0.4529, 0.1002]}, "method": {"name": "HSE06 supercell at one k-point, with the atoms held where r²SCAN left them after a search in PBEsol, and corrected for its size", "program": "VASP 6.6.1, with our DFT code for the band gap and the permittivities, and pydefect 0.10.1 for the correction", "known_error": "This sort of defect wasn't checked systematically, but donors' levels deeper than 0.1 eV were 0.3 eV from measured ones on average, and anion vacancies' 0.5 eV."}, "notes": ["An electron that might trap itself beside it wasn't sought. Only the nearest neighbours are listed, so longer bonds may be left out.", "HSE06 may make the gap of a non-magnetic compound of Co far too wide, as it does pyrite's by over 1 eV, so levels may lie nearer one edge or both than is given."], "caution": "Some of these results are doubtful; see the notes after them.", "structure": {"cell": {"a": 11.304, "c": 13.877}, "sites": [["Co", "6c", 0, 0, 0.2447], ["Co", "18f", 0.0004, 0.4981, 0.7563], ["Ge", "18f", 0.0109, 0.8376, 0.3396], ["Ge", "18f", 0.0602, 0.4557, 0.6057], ["S", "18f", 0.0189, 0.8381, 0.8345], ["S", "18f", 0.0538, 0.4529, 0.1002]], "relaxed_in": "r²SCAN", "starting_structure": "a calculated one from the Materials Project"}, "values": {"host_band_gap_eV": 1.19}, "ground_state": {"method": "r²SCAN", "program": "our DFT code", "energy_above_hull_meV_per_atom": 0, "magnetic_order": "none"}, "notes_on_the_results": {"notes": ["Charges from +2 to −2 were calculated, in a supercell of 64 atoms whose images lie 11.3 Å apart. There, at one mean-value k-point, away from Γ, VASP relaxed 19 defect structures with PBEsol, and then, with r²SCAN, the best at each charge that the defect held. A relaxation stops, often at its first step in the second functional, once it is predicted to gain under 4 meV more in the first or 8 meV in the second, and that gain is counted. One that runs out of steps may have up to 50 meV left. The size correction (after Kumagai and Oba) uses a static permittivity of 22. Of two sites it is on the one that is lowest at a charge of 0, by 0.01 eV in PBEsol. Its other charges were started only there, and on another site its levels may differ.", "VASP then ran HSE06 on three of the defect's structures and on the perfect cell, with the atoms held. Those are the states that were stable in r²SCAN or might become so, and the hybrid hasn't tested any other charge. The valence-band top is the perfect cell's highest level, moved by r²SCAN's step from its k-point to the true top, and the gap of 1.2 eV is HSE06's by our DFT code.", "In a hybrid, at least one of this crystal's defects came out stable throughout the gap with its spin spread over many atoms. So the host's own atoms probably take moments in any cell that has spin, which then lies far too low beside those that were run without it. No charge or level here is settled.", "A carrier is widely spread in the hybrid. In so small a cell its exchange with itself and the size correction then make its level too deep, so that isn't settled.", "As the Fermi level rises through the gap, the defect's charge seems to go from 0 to −2. (0/−2) isn't settled, and came out 1.15 eV above the valence-band top and 0.04 eV below the conduction-band bottom. It takes more than one electron at once, and there the charge −1 lies at most 0.04 eV higher (which is what a free electron adds to the charge of 0), so the size of any negative U isn't known. No positive state was found to be stable in the gap (though the crossing (+1/0) lies only 0.05 eV inside the valence band).", "Counting from the valence-band top, the study from r²SCAN's energies, in the same gap, has no level in the gap.", "At a charge of 0, it has 1 Ge at 1.86 Å and 2 Co at 2.15 to 2.20 Å, where S had 2 Co at 2.23 to 2.26 Å and 2 Ge at 2.38 to 2.56 Å (of which 1 Ge is now 3.18 Å away), and lies 0.4 Å off the site. At a charge of −2, it has 2 Ge at 1.94 to 2.03 Å and 1 Co at 2.32 Å, where S had 2 Co at 2.23 to 2.26 Å and 2 Ge at 2.38 to 2.56 Å (of which 1 Co is now 2.75 Å away), and lies 0.5 Å off the site.", "At a charge of −2 a carrier has a wide orbital, which in so small a cell gains up to 0.13 eV too much by exchange with itself, so it may be bound that much less.", "That near the conduction-band bottom, and at so high a charge, (0/−2) may not lie in the gap at all, given the error of the correction for the cell's size.", "The remaining notes are on the crystal's structure and ground state.", "At its size, the gap in r²SCAN is typically 20 to 40% too narrow, by our tests, and can be under half the real one."]}, "run_times": {"this_property": ["Our DFT code, r²SCAN single point (32 atoms, 3×3×3 k-mesh): 19 s on 4 vCPUs (Intel Xeon 6975P-C).", "Our DFT code, HSE06 single point with band energies (32 atoms, 32 k-points, bands at 1 k-point): 2.2 min on 32 vCPUs (AMD EPYC).", "Our DFT code, HSE06 single point (32 atoms, 32 k-points): 4.6 min on 16 vCPUs (AMD EPYC).", "Our DFT code, r²SCAN single point with band energies (32 atoms, 54 k-points, bands at 4 k-points): 10 s on 16 vCPUs (AMD EPYC).", "Our DFT code, r²SCAN DFPT Γ-point phonons, permittivity and Born charges with their ground state (32 atoms, 54 k-points, further k-points of its own for the field's response): 10 s on one H100 GPU.", "pydefect, finite-size charge corrections, 20 runs: 1 to 2 s each on 4 vCPUs, summing to 39 s.", "Its runs, timed or not, include those on the perfect crystal, and the semilocal search for the defect's structures."]}}